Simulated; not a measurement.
{"material": "amorphous HfO₂ on InAlAs₂", "family": "amorphous insulators on silicon, germanium and other cubic channels", "design": {"channel": "InAlAs2", "host": "Hf", "guest": null, "share": 0.5, "nitrogen": 0}, "what": "band alignment of amorphous HfO₂ and InAlAs₂(001), as the mean of 10 stacks", "method": "A stack is periodic, with two abrupt interfaces on InAlAs₂(001), and has no native oxide, interlayer, hydrogen or fixed charge. Both of the channel's faces end in Al and In. The insulator has just enough extra anions to take the electrons of the faces' cut bonds. The channel is an unstrained, ordered cell of eight atoms, and not a random alloy. The insulator was melted and quenched between the faces by the learned potential PET-MAD, with every mass set to 25 u, under restraints that keep the channel whole, its back bonds free of anions, the anions apart and the film unpolarised. Then r²SCAN relaxed it for up to about eight steps at one k-point, with the channel's inner planes held, and lined up the two sides by the potentials at their atoms. The insulator's edges are medians over 6 cells of the glass alone, which PET-MAD quenched and r²SCAN relaxed. They are from PBE0 with 1/ε∞ of exact exchange, in one snapshot of PET-MAD's zero-point and 300 K vibrations. The channel's edges are HSE06's at r²SCAN's lattice, with the valence edge raised as spin–orbit coupling raises r²SCAN's. The code is our DFT code, but for the channel's lattice and spin–orbit shift and the glass's ε∞, which are VASP's. The optical permittivity is from r²SCAN in VASP.", "check_against_measurements": {"summary": "This method failed its check, against internal photoemission from one group on 12 channels and photoemission from seven groups on silicon. Between channels, a change in the insulator's conduction edge over the channel's valence edge was 0.68 eV off (root mean square), where 0.5 was allowed and predicting no change gives 0.70. A change of insulator was 0.69 eV off for electrons, against 0.64, and 0.87 for holes, against 0.92. Without silica, both were about twice as far off as predicting no change. Against internal photoemission, the conduction edges of insulators other than silica lay 0.5 eV too low on silicon, on average, and 0.5 eV too high on germanium. Barriers for holes were 0.7 eV too high on average, and Al₂O₃'s and HfO₂'s on silicon 0.9 to 2.3 eV too high. Nine of the alloy channels weren't compared, SiGe among them. The channel's gap, which the barrier for electrons subtracts, is unchecked, as are the density, the permittivity and the bonds.", "properties": {}}, "caveats": ["The potential feels no long-range field, and it sets where the ions near the interface end up, and so the interface's dipole. Melting eight pairs again in r²SCAN moved their mean barriers by up to 0.7 eV, and the standard errors leave that out.", "A stack has a gap if r²SCAN gives it over 0.3 eV at its one k-point. The others are averaged in, and the mean is unsound if they are the majority.", "By our own rule, a cell is partly crystallised if its cations' strongest Bragg peak is over half a perfect crystal's. Glassy ones have 0.15 to 0.4 of it, and some lie between.", "The hybrid's gaps of these glasses can miss those of real films by about 2 eV either way. Silica's is 9.9 eV against a measured 8.9 (Afanas'ev and Stesmans, 2000)."], "percent_of_stacks_with_a_gap": 100.0, "channel_gap_ev": 1.361, "values": {"electron_barrier_ev": 1.93, "hole_barrier_ev": 2.941, "insulator_gap_ev": 6.232, "density_g_cm3": 8.912, "optical_permittivity": 4.128}, "standard_errors_of_sampling": {"electron_barrier_ev": 0.113, "hole_barrier_ev": 0.132, "insulator_gap_ev": 0.142, "density_g_cm3": 0.178, "optical_permittivity": 0.071}, "standard_deviation_between_stacks_ev": 0.306, "with_the_glass_edges_from": {"r2scan": {"electron_barrier_ev": 1.276, "hole_barrier_ev": 2.015}, "hse06": {"electron_barrier_ev": 1.68, "hole_barrier_ev": 2.719}, "dielectric_dependent_pbe0_at_rest": {"electron_barrier_ev": 2.036, "hole_barrier_ev": 3.029}}, "partly_crystallised_but_counted_with_the_rest": {"stacks": "0 of 10", "cells_of_the_glass": "0 of 6"}, "definitions": "The barrier for holes is the channel's valence edge less the insulator's, and that for electrons is the insulator's conduction edge less the channel's. By our own rule, the glass's valence edge passes over one filled level for every 20 anions, which in oxides usually puts it 0.2 to 0.7 eV under the highest, and with nitrogen can put it further. Its conduction edge passes over up to as many empty levels that are spread over fewer than ten atoms.", "run_times": ["r²SCAN and HSE06 on the channel's crystal in our DFT code (8 atoms): 322 s on 16 vCPUs (Intel Xeon).", "melt, quench and vibrations of the glass with PET-MAD, 6 runs (99 atoms): 858 to 1,550 s each on 4 vCPUs (AMD EPYC, Intel Xeon).", "r²SCAN relaxation of the glass in our DFT code, 6 runs (99 atoms): 121 to 575 s each on 16 vCPUs (AMD EPYC, Intel Xeon).", "levels of the glass in our DFT code, once with HSE06 and twice with dielectric-dependent PBE0, 6 runs (99 atoms): 457 to 883 s each on 16 vCPUs (AMD EPYC, Intel Xeon).", "melt and quench of the insulator on the channel with PET-MAD, 10 runs (238 atoms): 552 to 1,368 s each on 16 vCPUs (AMD EPYC, Intel Xeon).", "r²SCAN relaxation of the stack in our DFT code, 10 runs (238 atoms): 371 to 813 s each on 16 vCPUs (AMD EPYC, Intel Xeon)."]}